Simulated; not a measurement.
{"material": "amorphous SiO₂/largely crystalline HfO₂ with an oxide layer of 50% Mg and 50% Th", "family": "dipole layers between amorphous silica and largely crystalline hafnia", "design": {"dopant": "Th", "codopant": "Mg", "share": 50}, "added_cations_1e14_per_cm2": {"Mg": 3.63, "Th": 3.63}, "method": "Learned potentials made this structure. NEP89 quenched the two films, and PET-MAD relaxed them, and then, with every mass set to 25 u, melted the middle of the stack at 5000 K, held it at 3200 K for 4.5 ps, cooled it to 1400 K in 9 ps and then to 100 K, and relaxed it. r²SCAN at 500 eV (PAW, Γ point, dipole correction) then relaxed it for up to 12 steps, towards 0.12 eV/Å. Atoms tagged 0 stayed where the potentials put them, and those tagged 2 moved as one body. The undoped stacks' and crystalline oxides' values were calculated beforehand in the DFT code, with the same PAW files. A threshold shift is the vacuum step of a blank, which is the same stack with a layer of HfO₂, less this stack's.", "check_against_measurements": "This method missed its check: for six elements, differences between mean shifts were 0.32 V off, where 0.25 was allowed and predicting no change gives 0.44. That supports a large change's direction, and not its size. The other quantities are unchecked. No measured shift was compared for Th.", "limits": "There is no silicon channel, gate metal or fixed charge, and the layer was put at the interface by hand. The potentials have no explicit long-range electrostatics. PET-MAD's energies favour large dipoles more than r²SCAN's do, so it probably exaggerates differences between layers. The slab's free faces can set its gap. The melt's height is fixed by an assumed volume for each oxide, which the added thickness mostly repeats.", "note": "This is one small glass. Its step scatters from glass to glass by 0.6 to 1.2 V, depending on the layer, so only the mean of many is a prediction. A state's shares are as the DFT code divides it among the atoms, and another division would give other shares.", "zero_of_the_shifts": "The blank only adds HfO₂ to HfO₂, which should shift nothing, yet its vacuum step lies 0.26 ± 0.05 V from that of the stack with no layer, for an unknown cause. So the zero of these shifts is unsure by about that much, and those from the blank were mostly more negative than the measured ones.", "threshold_shift_of_all_cells_V": {"mean": -0.279, "standard_error": 0.066, "cells": 128, "mean_from_the_stack_with_no_layer": -0.014}, "r2SCAN": {"vacuum_step_hafnia_less_silica_eV": -1.597, "slab_gap_eV": 4.229, "highest_filled_state_shares": {"O": 0.94, "Si": 0.0, "Hf": 0.03, "Th": 0.02, "Mg": 0.01}, "lowest_empty_state_shares": {"O": 0.4, "Si": 0.0, "Hf": 0.6, "Th": 0.0, "Mg": 0.0}, "threshold_shift_V": -0.048, "largest_force_left_eV_per_angstrom": 0.439, "dopants": {"Mg": {"effective_coordination_number": 3.97, "oxygen_bond_angstrom": 2.005, "share_of_its_oxygens_on_Si": 0.29, "share_of_its_oxygens_on_Hf": 0.79}, "Th": {"effective_coordination_number": 5.28, "oxygen_bond_angstrom": 2.337, "share_of_its_oxygens_on_Si": 0.53, "share_of_its_oxygens_on_Hf": 0.41}}, "Si_O_Si_bridges": 43, "oxygens_on_one_Si": 11, "O_O_bonds": 0}, "structure_from_the_learned_potentials": {"cell_angstrom": [10.5, 10.5, 29.0], "elements": "O O O O O O Si Si Si O O O Si O Si Si Si Si O O O O O Si O O O Si O O Si O O O Si O O O Si O O Si O O O O O Si Si O Si O O O O O Si O O Si O Si O Si Si Si O O Si O O O O Hf Hf O Hf Hf O O Hf O O O Hf O O O O O O O Hf O Hf O O O O O Hf Hf O O O Hf Hf Hf O Hf O Hf O O O Hf O Hf O O O O O Hf O O O O O Hf O O Hf O Hf O O O Hf O O Hf Hf O O Th Mg O O O Th O Th O O Mg Th Mg O O O O Mg O", "tags": "11001100000011010001100001110101101101101100000100001011100001010101011112222112122221212122212121222122211211112112121221211112221211111111221211111111111111111111", "positions_angstrom": [[2.486, 7.158, 13.412], [2.987, 5.927, 11.002], [2.245, 6.961, 6.116], [9.739, 0.756, 5.33], [0.189, 1.33, 10.9], [6.348, 9.85, 10.591], [4.377, 3.445, 6.897], [8.325, 4.834, 6.678], [2.793, 5.748, 7.044], [3.972, 4.904, 6.265], [1.731, 2.239, 8.968], [9.006, 8.667, 5.657], [2.044, 7.877, 14.827], [3.545, 4.08, 17.929], [6.05, 4.673, 8.906], [3.412, 0.731, 11.854], [5.438, 9.182, 6.734], [8.047, 7.608, 6.454], [8.058, 1.578, 7.1], [2.62, 2.195, 11.439], [4.336, 8.026, 10.488], [2.16, 9.079, 7.867], [0.265, 2.458, 6.906], [9.608, 6.411, 8.689], [4.755, 3.789, 8.458], [7.009, 4.024, 10.091], [6.497, 7.94, 12.278], [0.521, 10.307, 11.36], [3.973, 8.956, 6.058], [0.762, 5.47, 12.5], [6.451, 1.424, 6.978], [7.27, 2.434, 12.202], [6.473, 5.043, 12.558], [10.213, 9.863, 7.537], [10.244, 4.961, 11.307], [0.622, 3.871, 10.536], [1.187, 9.284, 5.459], [5.458, 5.966, 9.644], [7.603, 1.655, 13.61], [9.506, 5.06, 7.79], [9.641, 6.06, 10.268], [2.429, 5.779, 12.547], [5.422, 9.258, 8.377], [1.712, 4.614, 7.516], [3.032, 2.526, 6.784], [6.487, 8.022, 6.327], [5.645, 2.652, 6.266], [3.974, 6.583, 9.865], [9.346, 2.083, 6.24], [3.34, 6.514, 8.357], [2.411, 8.58, 6.331], [6.914, 4.845, 7.525], [4.002, 1.326, 13.324], [8.411, 7.38, 8.063], [0.547, 9.392, 10.025], [9.976, 9.821, 12.485], [1.332, 2.419, 10.508], [0.404, 7.352, 8.46], [8.251, 6.157, 5.741], [1.647, 2.975, 7.538], [6.047, 0.08, 6.174], [5.413, 8.779, 11.436], [5.942, 1.275, 8.511], [7.343, 3.991, 11.712], [10.173, 9.781, 5.916], [5.408, 0.039, 9.43], [8.738, 3.546, 5.756], [4.113, 0.521, 10.311], [0.667, 8.96, 8.48], [8.953, 4.35, 12.061], [2.459, 6.973, 16.076], [1.99, 10.339, 12.095], [0.729, 6.775, 18.524], [2.067, 4.512, 22.138], [9.064, 4.506, 22.144], [0.315, 0.371, 21.847], [0.32, 7.096, 23.24], [7.418, 3.14, 19.454], [5.09, 1.648, 19.56], [7.318, 5.621, 21.859], [0.156, 8.232, 19.67], [7.318, 0.372, 21.853], [5.569, 5.952, 23.671], [0.299, 3.092, 21.655], [3.816, 1.843, 23.239], [9.01, 7.001, 19.911], [2.065, 0.703, 23.656], [2.673, 9.411, 14.885], [5.564, 3.14, 23.624], [0.288, 10.462, 17.098], [2.075, 8.396, 23.603], [3.834, 8.345, 21.651], [0.311, 1.844, 23.238], [5.867, 7.164, 18.906], [3.825, 7.098, 23.239], [7.414, 4.77, 18.077], [9.071, 8.393, 23.616], [9.125, 3.052, 16.377], [2.071, 5.956, 23.662], [2.058, 3.142, 23.605], [5.57, 9.757, 22.135], [9.352, 5.72, 18.288], [9.067, 0.698, 23.664], [3.82, 0.372, 21.844], [5.575, 8.394, 23.614], [7.49, 8.338, 19.22], [6.773, 6.541, 13.946], [5.57, 4.507, 22.147], [3.508, 6.546, 18.516], [4.04, 8.3, 19.426], [7.299, 9.959, 17.904], [5.568, 0.499, 18.052], [5.562, 0.697, 23.662], [9.194, 9.611, 19.819], [1.503, 1.995, 14.719], [7.314, 1.844, 23.246], [5.503, 4.27, 19.865], [9.066, 9.757, 22.137], [3.884, 9.695, 18.02], [9.073, 5.95, 23.668], [3.824, 3.093, 21.658], [7.952, 5.132, 14.996], [3.822, 5.62, 21.854], [5.206, 5.372, 18.13], [8.32, 7.718, 14.118], [4.694, 1.023, 16.253], [1.969, 4.263, 15.76], [9.058, 3.141, 23.622], [7.312, 3.09, 21.661], [2.068, 9.761, 22.131], [8.523, 7.5, 17.54], [0.316, 5.618, 21.853], [3.571, 2.949, 19.576], [1.969, 1.726, 19.13], [0.336, 2.949, 19.565], [6.805, 2.236, 17.746], [9.083, 4.321, 20.002], [6.61, 2.41, 14.693], [1.951, 5.542, 17.365], [0.407, 4.228, 18.114], [0.314, 8.343, 21.654], [7.322, 7.097, 23.246], [7.194, 3.631, 16.16], [7.324, 8.342, 21.656], [2.017, 4.177, 20.151], [10.334, 3.944, 14.922], [9.372, 7.368, 15.692], [0.455, 8.288, 14.907], [5.39, 4.662, 16.217], [9.09, 1.9, 19.286], [3.657, 3.065, 14.849], [2.014, 9.188, 19.835], [0.452, 0.122, 14.735], [10.291, 5.763, 16.322], [4.45, 9.666, 12.413], [9.091, 0.346, 18.123], [4.981, 9.886, 14.63], [2.026, 10.496, 18.164], [3.189, 4.579, 13.31], [5.504, 7.766, 14.901], [5.673, 9.474, 19.962], [9.193, 1.744, 14.033], [8.147, 9.102, 12.756], [7.135, 0.087, 13.608]]}, "structure_after_r2SCAN": {"cell_angstrom": [10.5, 10.5, 29.0], "elements": "O O O O O O Si Si Si O O O Si O Si Si Si Si O O O O O Si O O O Si O O Si O O O Si O O O Si O O Si O O O O O Si Si O Si O O O O O Si O O Si O Si O Si Si Si O O Si O O O O Hf Hf O Hf Hf O O Hf O O O Hf O O O O O O O Hf O Hf O O O O O Hf Hf O O O Hf Hf Hf O Hf O Hf O O O Hf O Hf O O O O O Hf O O O O O Hf O O Hf O Hf O O O Hf O O Hf Hf O O Th Mg O O O Th O Th O O Mg Th Mg O O O O Mg O", "tags": "11001100000011010001100001110101101101101100000100001011100001010101011112222112122221212122212121222122211211112112121221211112221211111111221211111111111111111111", "positions_angstrom": [[2.44, 7.31, 13.173], [2.881, 5.946, 10.88], [2.245, 6.961, 6.116], [9.739, 0.756, 5.33], [0.118, 1.385, 10.835], [6.26, 9.834, 10.622], [4.377, 3.445, 6.897], [8.325, 4.834, 6.678], [2.793, 5.748, 7.044], [3.972, 4.904, 6.265], [1.731, 2.239, 8.968], [9.006, 8.667, 5.657], [2.029, 8.077, 14.56], [3.786, 4.42, 17.312], [6.05, 4.673, 8.906], [3.366, 0.752, 11.835], [5.438, 9.182, 6.734], [8.047, 7.608, 6.454], [8.058, 1.578, 7.1], [2.558, 2.215, 11.43], [4.208, 8.068, 10.412], [2.16, 9.079, 7.867], [0.265, 2.458, 6.906], [9.608, 6.411, 8.689], [4.755, 3.789, 8.458], [7.038, 4.009, 10.03], [6.24, 7.84, 12.232], [0.424, 10.354, 11.274], [3.973, 8.956, 6.058], [0.722, 5.495, 12.475], [6.451, 1.424, 6.978], [7.249, 2.348, 12.031], [6.447, 4.939, 12.509], [10.213, 9.863, 7.537], [10.212, 4.977, 11.274], [0.622, 3.925, 10.485], [1.187, 9.284, 5.459], [5.44, 5.954, 9.674], [7.57, 1.554, 13.421], [9.506, 5.06, 7.79], [9.602, 6.099, 10.273], [2.385, 5.861, 12.428], [5.422, 9.258, 8.377], [1.712, 4.614, 7.516], [3.032, 2.526, 6.784], [6.487, 8.022, 6.327], [5.645, 2.652, 6.266], [3.954, 6.589, 9.837], [9.346, 2.083, 6.24], [3.34, 6.514, 8.357], [2.411, 8.58, 6.331], [6.914, 4.845, 7.525], [3.998, 1.386, 13.253], [8.411, 7.38, 8.063], [0.583, 9.409, 10.001], [9.824, 9.831, 12.312], [1.293, 2.458, 10.48], [0.404, 7.352, 8.46], [8.251, 6.157, 5.741], [1.647, 2.975, 7.538], [6.047, 0.08, 6.174], [5.245, 8.78, 11.417], [5.942, 1.275, 8.511], [7.342, 3.93, 11.639], [10.173, 9.781, 5.916], [5.37, 0.045, 9.423], [8.738, 3.546, 5.756], [4.053, 0.541, 10.276], [0.667, 8.96, 8.48], [8.944, 4.278, 11.967], [2.489, 7.224, 15.815], [1.845, 10.437, 12.135], [0.786, 7.18, 18.168], [2.109, 4.992, 21.575], [9.106, 4.986, 21.581], [0.357, 0.85, 21.283], [0.362, 7.575, 22.676], [7.512, 3.597, 19.015], [5.015, 1.986, 19.206], [7.36, 6.101, 21.296], [0.233, 8.925, 18.918], [7.36, 0.852, 21.29], [5.611, 6.432, 23.107], [0.341, 3.572, 21.092], [3.858, 2.322, 22.676], [9.097, 7.555, 19.392], [2.107, 1.182, 23.093], [2.665, 9.591, 14.682], [5.606, 3.62, 23.06], [0.334, 10.295, 17.239], [2.117, 8.875, 23.039], [3.876, 8.824, 21.088], [0.353, 2.324, 22.675], [5.94, 7.541, 18.456], [3.867, 7.577, 22.675], [7.504, 5.099, 17.56], [9.113, 8.872, 23.053], [9.124, 2.872, 16.159], [2.113, 6.435, 23.099], [2.1, 3.622, 23.042], [5.612, 10.237, 21.571], [9.415, 6.202, 17.891], [9.109, 1.177, 23.101], [3.861, 0.852, 21.281], [5.617, 8.874, 23.051], [7.549, 8.771, 18.72], [6.645, 6.458, 13.891], [5.612, 4.986, 21.584], [3.617, 6.814, 18.141], [4.106, 8.595, 18.944], [7.306, 10.358, 17.346], [5.57, 0.834, 17.752], [5.603, 1.177, 23.099], [9.105, 10.107, 19.376], [1.504, 2.142, 14.688], [7.356, 2.323, 22.683], [5.567, 4.692, 19.322], [9.108, 10.236, 21.574], [4.012, 9.872, 17.434], [9.115, 6.43, 23.105], [3.866, 3.573, 21.095], [8.195, 5.026, 14.675], [3.864, 6.099, 21.291], [5.37, 5.801, 17.554], [8.236, 7.577, 13.78], [4.489, 1.46, 16.102], [2.004, 4.565, 15.501], [9.099, 3.62, 23.059], [7.354, 3.57, 21.098], [2.11, 10.241, 21.568], [8.489, 7.864, 17.039], [0.358, 6.098, 21.29], [3.666, 3.395, 19.029], [2.051, 2.161, 18.566], [0.401, 3.294, 19.055], [6.781, 2.545, 17.475], [9.158, 4.796, 19.497], [6.623, 2.319, 14.528], [2.01, 5.831, 17.118], [0.354, 4.517, 17.561], [0.356, 8.823, 21.09], [7.364, 7.577, 22.682], [7.292, 3.683, 15.808], [7.366, 8.821, 21.093], [2.073, 4.662, 19.502], [10.4, 4.127, 14.872], [9.366, 7.627, 15.271], [0.448, 8.507, 14.576], [5.673, 5.05, 15.605], [9.14, 2.318, 18.936], [3.667, 3.22, 14.722], [2.143, 9.645, 19.341], [0.458, 0.289, 14.379], [10.318, 6.126, 15.962], [4.294, 9.696, 12.379], [9.037, 0.872, 17.63], [4.957, 9.987, 14.603], [2.24, 10.876, 17.698], [3.234, 4.719, 13.145], [5.545, 7.905, 14.887], [5.7, 9.896, 19.424], [9.156, 1.604, 13.82], [7.984, 9.02, 12.512], [7.049, 0.008, 13.439]]}, "run_times": ["melt and quench of 2 cells with the learned potential PET-MAD, 64 runs (164 atoms): 2,047 to 6,307 s each on 4 vCPUs (AMD EPYC, Intel Xeon).", "r²SCAN relaxation, 128 runs (164 atoms): 174 to 1,179 s each on 16 vCPUs (AMD EPYC, Intel Xeon).", "HSE06 single point, 4 runs (164 atoms): 700 to 747 s each on 16 vCPUs (AMD EPYC)."]}